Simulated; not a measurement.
{"formula": "Eu2SnO4", "space_group": "Pbam", "property": "plasma frequency and Fermi velocity", "method": {"name": "r²SCAN", "program": "The DFT code and BoltzTraP2 26.3.1", "known_error": "In our tests on 28 metals, its plasma frequencies missed the measured ones by 13% in the median and were mostly too high, most of all in the magnets Fe and FeSn, at 1.7 and 2.6 times the measured."}, "notes": ["BoltzTraP2 interpolated the bands from 189 irreducible k-points. The sums over the Fermi surface are at 300 K, without spin–orbit coupling. The plasma frequency is Drude's, unscreened. All electrons are taken to have one mean free path λ, which isn't calculated. Correlations that make electrons heavier are left out.", "These are the figures of the magnetic order that is given, and can change much with that order.", "The remaining notes are on the crystal's structure and ground state.", "r²SCAN puts Eu's filled 4f levels too high, which narrows the gap of a compound of divalent Eu or closes it, and its volume can be 5% too small.", "Without a U, r²SCAN can turn an insulating oxide or halide with moments into a metal.", "r²SCAN can choose the wrong magnetic order in a metal."], "caution": "The crystal's structure or ground state is in some doubt; see the notes after the results.", "values": {"plasma_frequency_eV": 1.35, "rms_fermi_velocity_1e5_m_per_s": 1.29, "resistivity_times_mean_free_path_1e-16_ohm_m2": 92.6, "lowest_plasma_frequency_eV": 1.12, "highest_plasma_frequency_eV": 1.63, "resistivity_times_mean_free_path_along_best_axis_1e-16_ohm_m2": 79.1, "resistivity_times_mean_free_path_along_worst_axis_1e-16_ohm_m2": 138, "spin_polarisation_of_current_percent": -64}, "structure": {"cell": {"a": 6.042, "b": 9.982, "c": 3.375}, "sites": [["Eu", "4g", 0.0671, 0.3232, 0], ["Sn", "2b", 0, 0, 0.5], ["O", "4g", 0.2132, 0.05, 0], ["O", "4h", 0.1314, 0.8106, 0.5]], "relaxed_in": "r²SCAN", "starting_structure": "a calculated one from the Open Quantum Materials Database"}, "ground_state": {"method": "r²SCAN", "program": "dft", "energy_above_hull_meV_per_atom": 122, "magnetic_order": "ferromagnetic"}, "notes_on_the_results": {"notes": ["The plasma frequency is 1.63 eV along c, 1.25 along a and 1.12 along b, with a root mean square of 1.35.", "The resistivity times λ is 79.1 × 10⁻¹⁶ Ω m² along a, 79.9 along c and 138 along b, with a harmonic mean of 92.6.", "The mean plasma frequency is 0.57 eV for the majority spin and 1.22 eV for the minority spin, which add in squares. In these sums the two spins have 0.59 and 0.02 states per eV and atom, with root-mean-square velocities of 0.55 and 6.30 × 10⁵ m/s. With one relaxation time, the current's spin polarisation is 64%, in favour of the minority spin.", "The remaining notes are on the crystal's structure and ground state.", "Learned potentials relaxed some other structures of this formula and put them higher, and DFT didn't calculate them, so one may still be lower.", "Going by its formulas, the lowest mixture of competing phases holds more trivalent Eu than the crystal does. r²SCAN binds that ion too weakly, and so puts the crystal too low against that mixture.", "Spin–orbit coupling takes the ground state's density of states at the Fermi level from 0.53 to 0.01 per eV per atom. So large a change may come from a sharp peak, and is then unreliable."]}, "run_times": {"this_property": ["r²SCAN single point with band energies, 3 runs (14 atoms, 448 k-points, spin-polarised): from 18 s (bands at 78 k-points) to 34 s (bands at 320 k-points) on 16 vCPUs (AMD EPYC), summing to 78 s.", "BoltzTraP2, band interpolation and Boltzmann transport, 2 runs (14 atoms, 32 bands): 15 s (189 irreducible k-points) and 17 s (78 irreducible k-points) on 4 vCPUs (Intel Xeon).", "Together these used 23 vCPU-minutes."]}}